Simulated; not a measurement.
{"step": "C2H2* → 2 CH*", "face": "Ir(211)", "about": "Part of a network of reactions for the thermal atomic layer deposition of Ir on itself. The slab was cut from the crystal at rev-vdW-DF2's lattice (a = 3.859 Å), and is 8.5 Å thick, with its lowest 50% of atoms held. It has (111) terraces three atoms wide, between (100) steps. In rev-vdW-DF2's tests of this slab with Cl, CO and an adatom, a finer k-mesh than the energies' moved an energy of adsorption by up to 0.008 eV (0.4%), a wider cell (where the site was the same) by 0.009 eV (0.5%), and more held layers by 0.02 eV (1.2%), where the percentages are of those energies' mean size.", "method": "Plane-wave PAW DFT in our DFT code. rev-vdW-DF2 made the structures and vibrations, from starts that learned potentials proposed, and r²SCAN+rVV10, optB88-vdW and RPBE are single points on those structures. optB88-vdW is close kin to rev-vdW-DF2, so their agreement shows little, and RPBE has no dispersion, so it binds large fragments too weakly. A star marks what is adsorbed. Each fragment is alone in its cell on a clean face, where a film that grows is crowded and rough. Energies are electronic, with no zero-point energy unless they say so. The slab is Ir72, with its lowest 36 atoms held, in a cell of 1.09 nm² by 25 Å, with a dipole correction. Its k-mesh is 2×2 shifted for structures and 3×3 shifted for energies, which are extrapolated from a Gaussian smearing of 0.2 eV. Each energy had a search for lower electronic states. rev-vdW-DF2's also tested for a magnet, and the other methods have spin only where it found one. Wavenumbers are with the slab held still, so by the reduced mass the stretch of a bond to one of its atoms is too low, by up to about half where that atom is much the lighter. Reactants and products are each at their lowest found, and apart, from runs that aren't among those timed here. Free molecules and solids were relaxed in rev-vdW-DF2 too, in cells and meshes of their own, and each method has one cutoff for them and the slab. Atoms count as bonded within 1.22 times the sum of their covalent radii plus 0.1 Å, and hollows of different stacking aren't told apart.", "search": "The learned potential PET-MAD began 18 scans and 40 guesses with the bonds half made, and refined the lowest, which it also tried at 24 other places. Another learned potential climbed from 32 copies of the lowest tops. DFT tried 3 of the lowest paths, and a lower one may exist. Moves between sites and conformers are taken to be faster than the step. One calculator jumped between all these structures, which is the likely cause of any warning on its trajectory's energy.", "known_errors": ["Against 15 barriers of small molecules on Ru, Rh, Ir and NiAl, derived from measurements (three are those of functionals that match molecular beams, one of them RPBE), the mean absolute error was 0.41 eV (46% of the mean size) in rev-vdW-DF2, 0.50 (55%) in r²SCAN+rVV10, 0.35 (39%) in optB88-vdW and 0.16 (18%) in RPBE. On average rev-vdW-DF2 put the 7 from the gas 0.56 eV (77%) too low, the 5 splittings on the surface 0.29 eV (31%) too low and the 3 recombinations 0.28 eV (22%) too high. In rev-vdW-DF2, 29 differences between them of over 0.2 eV (0.87 on average) were 58% off, and 86% had the right sign. So rev-vdW-DF2 missed our pass mark (0.2 eV and 25%, with differences under 50% off and 85% right in sign). RPBE met it. Trends between faces are barely tested. No measured case had a halogen, a precursor or a large ligand, or was on Mo or a silicide.", "A random 162 steps were searched again on PET-MAD alone, about three times as hard and from another seed. In rev-vdW-DF2 its top was over 0.1 eV lower (about 14% of a typical barrier) in 24, and that much higher in 11. Only 10 of the lower ones were converged saddles that lead to the products, and those were at most 0.5 eV lower.", "As a test of the program alone, VASP made r²SCAN+rVV10 single points on the same structures for 1099 steps of smaller fragments without spin. Its barriers differed from our DFT code's by a mean 0.004 eV (0.6% of their mean size), and by at most 0.03."], "outcome": "The top is a saddle that was converged on DFT's forces, with a negative curvature along its mode. DFT relaxations from its two sides gave the structures before and after it. Those could stop at 0.05 eV/Å, so either may be a shelf and no true minimum.", "top_above_the_reactants_eV": {"rev-vdW-DF2": 1.13, "r²SCAN+rVV10": 1.16, "optB88-vdW": 1.16, "RPBE": 1.09, "range": "0.07 eV, 6% of their mean size (0.03 eV without RPBE)"}, "top_above_the_free_molecule_eV": {"rev-vdW-DF2": -2.29, "r²SCAN+rVV10": -2.66, "optB88-vdW": -2.05, "RPBE": -1.47, "range": "1.19 eV, 56% of their mean size (0.61 eV without RPBE)", "signs": "agree"}, "reaction_energy_eV": {"rev-vdW-DF2": -0.18, "r²SCAN+rVV10": -0.19, "optB88-vdW": -0.19, "RPBE": -0.35, "range": "0.17 eV, 75% of their mean size (0.01 eV without RPBE)", "signs": "agree"}, "rates": {"about": "By transition-state theory, at kT/h over the highest in free energy of the top and the two sides, with no tunnelling, diffusion or count of equivalent paths. Where two fragments meet, a constant is per site, and is to be multiplied by both coverages. The adsorbate's atoms vibrate harmonically on a rigid slab, with imaginary modes and those under 50 cm⁻¹ raised to that, which understates the entropy of what is loosely bound.", "°C": [200, 300, 400], "forward": {"rev-vdW-DF2_zero_point_change_to_the_top_eV": -0.09, "rev-vdW-DF2_prefactor_over_the_top_at_300_°C_per_s": "1.1e+13", "log10_rate_constant_per_s": {"rev-vdW-DF2": [1.9, 3.9, 5.3], "r²SCAN+rVV10": [1.6, 3.7, 5.1], "optB88-vdW": [1.6, 3.6, 5.1], "RPBE": [2.3, 4.2, 5.6], "range": [0.7, 0.6, 0.5], "range_without_RPBE": [0.3, 0.3, 0.2]}}, "backward": {"rev-vdW-DF2_zero_point_change_to_the_top_eV": -0.02, "rev-vdW-DF2_prefactor_over_the_top_at_300_°C_per_s": "9.3e+12", "log10_rate_constant_per_s": {"rev-vdW-DF2": [-0.9, 1.6, 3.3], "r²SCAN+rVV10": [-1.2, 1.3, 3.1], "optB88-vdW": [-1.2, 1.3, 3.1], "RPBE": [-2.2, 0.5, 2.3], "range": [1.3, 1.1, 1.0], "range_without_RPBE": [0.3, 0.3, 0.2]}}, "from_the_gas": {"about": "Of an ideal gas that is trapped at every collision, and then either leaves or takes this step, on 15 sites a nm².", "collisions_per_site_and_s_at_10_Pa": [16000.0, 14000.0, 13000.0], "log10_chance_per_collision": {"rev-vdW-DF2": [0.0, 0.0, 0.0], "r²SCAN+rVV10": [0.0, 0.0, 0.0], "optB88-vdW": [0.0, 0.0, 0.0], "RPBE": [0.0, 0.0, 0.0], "range": [0.0, 0.0, 0.0], "range_without_RPBE": [0.0, 0.0, 0.0]}}}, "in_rev-vdW-DF2": {"apart": {"C2H2*": "C to 2 Ir (×2)", "CH*": "C to 3 Ir"}, "along_the_path": {"before": {"eV_against_the_top_on_the_structures_mesh": -0.87, "parting_C1–C3_Å": 1.46, "bonded": "C to 2 Ir; C to 3 Ir"}, "top": {"eV_against_the_top_on_the_structures_mesh": 0.0, "parting_C1–C3_Å": 2.0, "bonded": "C to 2 Ir; C to 3 Ir"}, "after": {"eV_against_the_top_on_the_structures_mesh": -0.78, "parting_C1–C3_Å": 3.21, "bonded": "C to 2 Ir; C to 3 Ir"}}, "at_the_top": {"bonds_to_the_slab_Å": {"C1–Ir(s)": [1.97, 1.97], "C3–Ir(s)": [2.03, 2.03, 2.16]}, "own_bonds_Å": {"C1–H2": 1.1, "C3–H4": 1.1}, "bader_charge_e": -0.54, "bader_charges_e": {"C1": -0.34, "H2": 0.09, "C3": -0.41, "H4": 0.12}, "work_function_eV": {"clean": 5.53, "with_it": 5.19}, "d_band_centre_of_the_bonded_atoms_when_clean_eV": -2.1, "largest_move_of_a_slab_atom_Å": 0.11, "wavenumbers_cm-1": "601i 270 438 471 543 629 753 762 805 862 2954 3003", "structure_Å": "C1 0.00 0.00 1.16; H2 0.19 0.24 2.22; C3 1.11 1.36 0.20; H4 1.38 1.68 1.22; Ir(s) 0.52 -1.56 0.08; Ir(s) -1.63 0.20 0.08; Ir(s) -0.15 2.01 -1.25; Ir(s) 2.01 0.25 -1.25; Ir(s) 2.36 2.89 -0.67"}}, "notes": ["No barrier was sought between the gas and its adsorbed state."], "run_times": ["a search for a fragment's poses with the learned potential PET-MAD (76 atoms): 126 s on 16 vCPUs (AMD EPYC).", "a search for a step's saddles with the learned potential PET-MAD (76 atoms): 628 s on 16 vCPUs (Intel Xeon).", "rev-vdW-DF2 search for a saddle and its ends in our DFT code, with the learned potential PET-MAD choosing the steps, 4 runs (76 atoms): 356 to 5,747 s each on 16 vCPUs (AMD EPYC, Intel Xeon).", "rev-vdW-DF2 relaxation of a slab in our DFT code (72 atoms): 37 s on 16 vCPUs (AMD EPYC).", "rev-vdW-DF2 single point on a slab in our DFT code, with a search for lower electronic states, 3 runs (72 to 76 atoms): 23 to 684 s each on 16 vCPUs (AMD EPYC).", "r²SCAN+rVV10 single point on a slab in our DFT code, with a search for lower electronic states, 2 runs (72 to 76 atoms): 120 to 257 s each on 16 vCPUs (AMD EPYC, Intel Xeon).", "optB88-vdW single point on a slab in our DFT code, with a search for lower electronic states, 2 runs (72 to 76 atoms): 48 to 130 s each on 16 vCPUs (AMD EPYC, Intel Xeon).", "RPBE single point on a slab in our DFT code, with a search for lower electronic states, 2 runs (72 to 76 atoms): 37 to 176 s each on 16 vCPUs (AMD EPYC, Intel Xeon).", "searches for saddles and their ends with a learned potential, and not DFT (76 atoms): 21 s on one shared H100.", "rev-vdW-DF2 force constants of an adsorbate by finite differences in our DFT code (76 atoms): 402 s on 16 vCPUs (AMD EPYC)."]}